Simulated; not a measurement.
{"formula": "Mg6Pd2Cu", "space_group": "P-3m1", "property": "plasma frequency and Fermi velocity", "method": {"name": "r²SCAN", "program": "The DFT code and BoltzTraP2 26.3.1", "known_error": "In our tests on 28 metals, its plasma frequencies missed the measured ones by 13% in the median and were mostly too high, most of all in the magnets Fe and FeSn, at 1.7 and 2.6 times the measured."}, "notes": ["BoltzTraP2 interpolated the bands from 429 irreducible k-points. The sums over the Fermi surface are at 300 K, without spin–orbit coupling. The plasma frequency is Drude's, unscreened. All electrons are taken to have one mean free path λ, which isn't calculated. Correlations that make electrons heavier are left out."], "structure": {"cell": {"a": 4.59, "c": 8.578}, "sites": [["Mg", "2c", 0, 0, 0.2984], ["Mg", "2d", "1/3", "2/3", 0.0894], ["Mg", "2d", "1/3", "2/3", 0.4373], ["Pd", "2d", "1/3", "2/3", 0.7588], ["Cu", "1a", 0, 0, 0]], "relaxed_in": "r²SCAN", "starting_structure": "a calculated one from the Alexandria database"}, "values": {"plasma_frequency_eV": 6.94, "rms_fermi_velocity_1e5_m_per_s": 9.65, "resistivity_times_mean_free_path_1e-16_ohm_m2": 10.2, "lowest_plasma_frequency_eV": 6.41, "highest_plasma_frequency_eV": 7.19, "resistivity_times_mean_free_path_along_best_axis_1e-16_ohm_m2": 9.7, "resistivity_times_mean_free_path_along_worst_axis_1e-16_ohm_m2": 11.4}, "ground_state": {"method": "r²SCAN", "program": "dft", "energy_above_hull_meV_per_atom": 51, "magnetic_order": "none"}, "notes_on_the_results": {"notes": ["The plasma frequency is 7.19 eV in the ab plane and 6.41 along c, with a root mean square of 6.94. On their own k-mesh, these sums have 0.34 states per eV and atom at the Fermi level.", "The resistivity times λ is 9.70 × 10⁻¹⁶ Ω m² in the ab plane and 11.4 along c, with a harmonic mean of 10.2."]}, "run_times": {"this_property": ["r²SCAN single point with band energies (9 atoms, 375 k-points, bands at 69 k-points): 15 s on 4 vCPUs (AMD EPYC).", "r²SCAN single point with band energies, 4 runs (9 atoms, 375 k-points): from 9 s (bands at 168 k-points) to 15 s (bands at 320 k-points) on 16 vCPUs (AMD EPYC), summing to 51 s.", "BoltzTraP2, band interpolation and Boltzmann transport, 3 runs (9 atoms, 6 bands): from 9 s (69 irreducible k-points) to 14 s (429 irreducible k-points) on 4 vCPUs (AMD EPYC), summing to 37 s.", "Together these used 17 vCPU-minutes."]}}